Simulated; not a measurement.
{"formula": "Ba3SrGe2", "space_group": "Ibam", "property": "spin–orbit splittings at the band edges", "method": {"name": "r²SCAN with spin–orbit coupling", "program": "dft", "known_error": "In our tests on 11 semiconductors with no atom heavier than tellurium, r²SCAN's split-off energies were typically 5% under the measured ones (in Carrier and Wei, arXiv:cond-mat/0403409), while its gaps are usually too narrow, and its spin splittings have had only one test against measurement (Sakano et al., arXiv:1205.3005)."}, "notes": ["The bands, and so the gap, were made self-consistent with spin–orbit coupling, with no atom moved.", "The crystal has an inversion, which with time reversal keeps every level twofold, so no band's spins are split."], "caution": "The crystal's structure or ground state is in some doubt; see the notes after the results.", "values": {"r²SCAN_gap_without_the_coupling_eV": 0.11, "r²SCAN_gap_with_the_coupling_eV": 0.08, "valence_top_at": "Γ", "conduction_bottom_at": "Γ", "valence_spin_splitting_meV": 0, "valence_spin_splitting_coefficient_α_eV_Å": 0, "conduction_spin_splitting_meV": 0, "conduction_spin_splitting_coefficient_α_eV_Å": 0}, "structure": {"cell": {"a": 7.678, "b": 16.413, "c": 7.502}, "sites": [["Ba", "4a", 0, 0, 0.25], ["Ba", "8j", 0.2177, 0.311, 0], ["Sr", "4b", 0.5, 0, 0.25], ["Ge", "8j", 0.2341, 0.6165, 0]], "relaxed_in": "r²SCAN", "starting_structure": "a calculated one from the Alexandria database"}, "ground_state": {"method": "r²SCAN", "program": "dft", "energy_above_hull_meV_per_atom": 54, "magnetic_order": "none"}, "notes_on_the_results": {"notes": ["Without the coupling, neither edge is a threefold level that lies clear of the other bands, so no split-off energy is given.", "The remaining notes are on the crystal's structure and ground state.", "In r²SCAN, a gap as narrow as this crystal's is often half the real one, or less."]}, "run_times": {"this_property": ["r²SCAN+SOC single point with band energies (12 atoms, 32 k-points, with a search for the band edges over many further k-points): 33 s on 16 vCPUs (AMD EPYC)."]}}